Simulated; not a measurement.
{"formula": "PdPt5", "space_group": "P4/mmm", "property": "relaxed structure and formation energy", "method": {"name": "r²SCAN", "program": "dft", "known_error": "On alloys and other crystals with few anions or none in our tests, it missed measured formation enthalpies by 0.05 eV per atom and volumes by 1.5% on average. Its competing phases and elements may have used one too. Put on one zero, their energies agreed within 0.13 meV per atom in nine of ten, but about one magnetic run in fifty ended in another state."}, "notes": ["A learned potential took the relaxation's first steps, and DFT finished it. No distortion of lower symmetry was looked for, except any that an order of spins or orbitals brings, so the crystal may be unstable against one.", "The values with spin–orbit coupling rest on a further run, with no atom moved and the spins started along c. All the others leave it out.", "The hull is built from a list of measured and predicted phases of these elements, in the same method. Most of those were relaxed by a learned potential and then loosely by DFT, which in a few left the potential's cell as it was.", "In our tests the cohesive energies of 22 transition metals missed by 0.4 eV per atom on average, and a compound carries its elements' errors in proportion.", "The states at the Fermi level are averaged over about 0.1 eV.", "A label such as Pt1 counts that element's sites, in the structure's order.", "The formation energy is relative to fcc Pd (ferromagnetic in r²SCAN, unlike the real metal; the moments lower it by about 10 meV per atom) and fcc Pt.", "Our list of phases has no other structure of this formula, so none was compared."], "caution": "Some of these results are doubtful; see the notes after them.", "values": {"formation_energy_eV_per_atom": -0.007, "energy_above_hull_meV_per_atom": 13, "cohesive_energy_eV_per_atom": 5.42, "band_gap_eV": 0.0, "states_at_fermi_level_per_eV_per_atom": 1.69, "unenhanced_sommerfeld_coefficient_mJ_per_K2_per_mol_of_atoms": 3.97, "density_g_per_cm3": 19.66, "volume_Å3_per_atom": 15.23, "magnetic_order": "ferromagnetic", "kind_of_order_is_decided_in_this_method": false, "formation_energy_with_spin_orbit_eV_per_atom": -0.008, "band_gap_with_spin_orbit_eV": 0.0, "states_at_fermi_level_with_spin_orbit_per_eV_per_atom": 1.68, "dimensions_of_bonding": 3, "is_polar": false, "nearest_neighbours_Å": {"Pd–Pt": 2.78, "Pt–Pt": 2.78}, "neighbours": {"Pd": "8 Pt at 2.78 Å and 4 Pd at 2.78 Å [cuboctahedron]", "Pt1": "12 Pt (4 at 2.78 and 8 at 2.79 Å) [cuboctahedron]", "Pt2": "12 Pt (4 at 2.78 and 8 at 2.79 Å) [cuboctahedron]", "Pt3": "4 Pd at 2.78 Å and 8 Pt (4 at 2.78 and 4 at 2.79 Å) [cuboctahedron]"}, "lowest_mixture_of_other_formulas": [{"formula": "PdPt3", "space_group": "Cmmm", "share_of_atoms": 0.667, "formation_energy_eV_per_atom": -0.03, "structure_is_from": "Alexandria"}, {"formula": "Pt", "share_of_atoms": 0.333}], "energy_above_that_mixture_meV_per_atom": 13}, "structure": {"cell": {"a": 2.782, "c": 11.804}, "sites": [["Pd", "1a", 0, 0, 0], ["Pt", "1d", 0.5, 0.5, 0.5], ["Pt", "2g", 0, 0, 0.3329], ["Pt", "2h", 0.5, 0.5, 0.1658]], "relaxed_in": "r²SCAN", "before_relaxation": {"source": "a calculated one from the Alexandria database", "space_group": "P4/mmm", "cell": {"a": 2.797, "c": 11.961}, "sites": [["Pd", "1a", 0, 0, 0], ["Pt", "1d", 0.5, 0.5, 0.5], ["Pt", "2g", 0, 0, 0.333], ["Pt", "2h", 0.5, 0.5, 0.166]]}}, "notes_on_the_results": {"notes": ["The relaxed crystal is itself among the listed phases, one from Alexandria.", "The magnetic order is undecided, since the lowest states are too close to rank with confidence. DFT often gives a metal weak moments that the real one lacks, so this one's may not be real.", "Spin–orbit coupling takes its largest spin moment from 0.29 to 0.16 μB."]}, "run_times": {"relaxation_and_ground_state": ["The learned potential PET-MAD, first guess at the structure, which DFT may not use (6 atoms): 9 s on 4 vCPUs (AMD EPYC).", "r²SCAN single point, 39 runs: from 8 s (6 atoms, 98 k-points, spin-polarised) to 36 s (12 atoms, 200 k-points, spin-polarised, light settings) on 4 vCPUs (AMD EPYC), summing to 12 min.", "r²SCAN single point, 4 runs (12 atoms, 200 k-points, spin-polarised, light settings): 7 to 10 s each on 16 vCPUs (AMD EPYC), summing to 35 s.", "r²SCAN relaxation, 4 runs (6 atoms): from 9 s (972 k-points, 4 steps) to 15 s (972 k-points, spin-polarised, 4 steps) on 16 vCPUs (AMD EPYC), summing to 44 s.", "r²SCAN single point with band energies (6 atoms, 972 k-points, bands at 241 k-points, spin-polarised): 16 s on 16 vCPUs (AMD EPYC).", "r²SCAN single point with density of states (6 atoms, 363 k-points, 2,904-point k-mesh for the density of states, spin-polarised): 9 s on 16 vCPUs (AMD EPYC).", "r²SCAN+SOC single point with density of states (6 atoms, 363 k-points, 2,904-point k-mesh for the density of states): 74 s on 16 vCPUs (AMD EPYC).", "Together these used 97 vCPU-minutes."]}}